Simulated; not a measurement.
{"formula": "NaV2O5", "space_group": "Pmn2_1", "property": "relaxed structure and formation energy", "method": {"name": "r²SCAN+U (U = 1 eV on V)", "program": "dft", "known_error": "On oxides and halides with a U in our tests, it missed measured formation enthalpies by 0.03 eV per atom and volumes by 1% on average. Its competing phases and elements may have used any of our builds. Put on one zero, their energies agreed within 0.13 meV per atom in nine of ten, but about one magnetic run in fifty ended in another state."}, "notes": ["A learned potential took the relaxation's first steps, and DFT finished it. No distortion of lower symmetry was looked for, except any that an order of spins or orbitals brings, so the crystal may be unstable against one.", "The hull is built from a list of measured and predicted phases of these elements, in the same method. Most of those were relaxed by a learned potential and then loosely by DFT, which in a few left the potential's cell as it was.", "The energies of the metals with a U, and of O₂, F₂ and Cl₂, each have a shift that is fitted to measured formation enthalpies.", "A label such as V1 counts that element's sites, in the structure's order.", "The formation energy is relative to bcc Na, V's fitted energy and O₂'s fitted energy.", "Its gap is called direct or indirect in the zone of the magnetic cell, which is twice as large as the crystal's primitive cell and folds its bands.", "In our tests on six oxides and oxyhalides of Ti or V with one d electron, the gap in r²SCAN with a U was 0.1 to 0.7 eV too narrow in three, but about 0.8 too wide in the three whose measured gaps are only 0.1 to 0.2 eV.", "r²SCAN+U can choose the wrong magnetic order, or give one to a crystal that really has none.", "A U can give moments to a compound with one d electron that really has none, as it does the metal SrVO₃, and VO₂, whose ions really pair."], "caution": "Some of these results are doubtful; see the notes after them.", "structure": {"cell": {"a": 3.592, "b": 4.828, "c": 11.264}, "sites": [["Na", "2a", 0, 0.1389, 0], ["V", "2a", 0, 0.388, 0.3529], ["V", "2a", 0, 0.3943, 0.6556], ["O", "2a", 0, 0.0567, 0.372], ["O", "2a", 0, 0.0639, 0.6392], ["O", "2a", 0, 0.4834, 0.8268], ["O", "2a", 0, 0.4901, 0.1825], ["O", "2a", 0, 0.5211, 0.5087]], "relaxed_in": "r²SCAN+U (U = 1 eV on V)", "before_relaxation": {"source": "a calculated one from the Materials Project", "space_group": "Pmn2_1", "cell": {"a": 3.652, "b": 5.101, "c": 11.467}, "sites": [["Na", "2a", 0, 0.1343, 0], ["V", "2a", 0, 0.3902, 0.3605], ["V", "2a", 0, 0.4034, 0.6625], ["O", "2a", 0, 0.0689, 0.3826], ["O", "2a", 0, 0.0851, 0.6444], ["O", "2a", 0, 0.4798, 0.8333], ["O", "2a", 0, 0.4913, 0.1907], ["O", "2a", 0, 0.5349, 0.5187]]}}, "values": {"formation_energy_eV_per_atom": -2.423, "energy_above_hull_meV_per_atom": 0, "band_gap_eV": 1.04, "gap_is_direct": false, "least_direct_gap_eV": 1.07, "density_g_per_cm3": 3.48, "volume_Å3_per_atom": 12.21, "magnetic_order": "antiferromagnetic", "kind_of_order_is_decided_in_this_method": true, "net_moment_μB_per_formula_unit": 0.0, "dimensions_of_bonding": 3, "is_polar": true, "nearest_neighbours_Å": {"V–O": 1.61, "Na–O": 2.44}, "neighbours": {"Na": "8 O at 2.44 to 2.66 Å", "V1": "5 O (1 at 1.61 and 4 at 1.87 to 1.98 Å) [VO₅ square pyramid]", "V2": "5 O at 1.61 to 1.98 Å [VO₅ square pyramid]", "O1 and O2": "1 V at 1.61 Å and 2 Na at 2.49 to 2.58 Å", "O3 and O4": "3 V at 1.90 to 1.98 Å and 1 Na at 2.56 to 2.66 Å", "O5": "2 V at 1.76 and 1.87 Å (140° apart) and 2 Na at 2.44 Å"}, "shortest_distances_of_other_pairs_Å": {"V–V": 3.04, "Na–V": 3.35, "Na–Na": 3.59}, "lowest_mixture_of_other_formulas": [{"formula": "Na3V5O12", "space_group": "Ia-3d", "share_of_atoms": 0.536, "formation_energy_eV_per_atom": -2.457, "structure_is_from": "Alexandria"}, {"formula": "Na5V12O32", "space_group": "Cm", "share_of_atoms": 0.438, "formation_energy_eV_per_atom": -2.368, "structure_is_from": "the Materials Project"}, {"formula": "VO2", "space_group": "P2_1/c", "share_of_atoms": 0.027, "formation_energy_eV_per_atom": -2.465, "structure_is_from": "our own calculations"}], "energy_above_that_mixture_meV_per_atom": -5}, "measured": ["Measured at 295 K, in space group Pmmn: a = 3.610 Å, b = 11.311 Å and c = 4.800 Å (Meetsma et al., Acta Crystallographica C, 1998; COD 2007864). The relaxed volume is 0.3% smaller. The relaxed crystal is less symmetric than the measured one: its cell's shape differs by strains of up to 0.7%, and its atoms are displaced by up to 0.05 Å.", "The measured highest Raman-active phonon that isn't an LO mode is 970 cm⁻¹, at room temperature, by Raman scattering, on a single crystal, for the crystal whose published structure has space group Pmmn (Popova et al., arXiv:cond-mat/9807369, 1998).", "Measured: density 3.47 g/cm³ (α', X-ray density from lattice constants).", "Measured: density 3.42 g/cm³ (α', directly measured density).", "Measured on NaV2O5 (Pmmn): optical gap 0.9 eV (single crystal, 300 K, ellipsometry).", "Measured: volume 12.25 Å³/atom (diffraction)."], "notes_on_the_results": {"notes": ["Through its 8 O, Na shares faces with 2 Na, edges with 4 V, and corners with 6 V. Through its 5 O, each V shares edges with 2 Na and 2 V, and corners with 3 Na and 3 V (V–O–V 138 to 141°).", "Another structure of this formula, in space group C2/c, lies 4 meV per atom below the crystal, which counts as a tie, and has nearly the same volume.", "Occupations of the d shells' natural orbitals, out of 1 for each spin, with U = 1 eV on V: V1, majority 0.83, 0.37, 0.30, 0.29, 0.27 and minority 0.33, 0.26 × 2, 0.25, 0.11; V2, majority 0.44, 0.38, 0.32 × 2, 0.30 and minority 0.37, 0.32, 0.30, 0.29, 0.18.", "The electrons with a U may settle in several states, and this is the lowest that a search found in this cell."]}, "run_times": {"relaxation_and_ground_state": ["The learned potential PET-OMat, first guess at the structure, which DFT may not use (16 atoms): 8 s on 4 vCPUs (AMD EPYC).", "r²SCAN+U single point, 9 runs: from 16 s (16 atoms, 100 k-points, light settings) to 32 s (16 atoms, 96 k-points, spin-polarised, light settings) on 4 vCPUs (AMD EPYC), summing to 4.0 min.", "r²SCAN+U single point, 15 runs (spin-polarised): from 11 s (16 atoms, 100 k-points, light settings) to 44 s (32 atoms, 108 k-points) on 16 vCPUs (AMD EPYC), summing to 5.2 min.", "r²SCAN+U search for the lowest filling of the orbitals, 2 runs (spin-polarised, light settings): 24 s (16 atoms, 18 k-points) and 36 s (32 atoms, 8 k-points) on 4 vCPUs (AMD EPYC).", "r²SCAN+U relaxation, 4 runs: from 14 s (16 atoms, 216 k-points, 5 steps) to 37 s (32 atoms, 24 k-points, spin-polarised, 7 steps) on 16 vCPUs (AMD EPYC), summing to 1.8 min.", "r²SCAN+U single point with band energies, 3 runs (32 atoms, 108 k-points, spin-polarised): from 43 s (bands at 19 k-points) to 69 s (bands at 77 k-points) on 16 vCPUs (AMD EPYC), summing to 2.6 min.", "Together these used 2.9 vCPU-hours."]}}